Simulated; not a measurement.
{"formula": "Ca3V2O7", "space_group": "Cm", "property": "relaxed structure and formation energy", "method": {"name": "r²SCAN+U (U = 1 eV on V)", "program": "dft", "known_error": "On oxides and halides with a U in our tests, it missed measured formation enthalpies by 0.03 eV per atom and volumes by 1% on average. Its competing phases and elements may have used any of our builds. Put on one zero, their energies agreed within 0.13 meV per atom in nine of ten, but about one magnetic run in fifty ended in another state."}, "notes": ["The hull is built from a list of measured and predicted phases of these elements, in the same method. Most of those were relaxed by a learned potential and then loosely by DFT, which in a few left the potential's cell as it was.", "The energies of the metals with a U, and of O₂, F₂ and Cl₂, each have a shift that is fitted to measured formation enthalpies.", "A label such as Ca1 counts that element's sites, in the structure's order.", "The formation energy is relative to fcc Ca, V's fitted energy and O₂'s fitted energy.", "Its gap is called direct or indirect in the zone of the magnetic cell, which is twice as large as the crystal's primitive cell and folds its bands.", "In our tests on six oxides and oxyhalides of Ti or V with one d electron, the gap in r²SCAN with a U was 0.1 to 0.7 eV too narrow in three, but about 0.8 too wide in the three whose measured gaps are only 0.1 to 0.2 eV.", "r²SCAN+U can choose the wrong magnetic order, or give one to a crystal that really has none.", "A U can give moments to a compound with one d electron that really has none, as it does the metal SrVO₃, and VO₂, whose ions really pair.", "With a U, an order of the d orbitals can distort a crystal far more than it really does."], "caution": "Some of these results are doubtful; see the notes after them.", "values": {"formation_energy_eV_per_atom": -2.994, "energy_above_hull_meV_per_atom": 13, "band_gap_eV": 0.61, "gap_is_direct": false, "least_direct_gap_eV": 0.62, "density_g_per_cm3": 4.0, "volume_Å3_per_atom": 11.55, "magnetic_order": "antiferromagnetic", "kind_of_order_is_decided_in_this_method": true, "net_moment_μB_per_formula_unit": 0.0, "dimensions_of_bonding": 3, "is_polar": true, "nearest_neighbours_Å": {"V–O": 1.87, "Ca–O": 2.29}, "neighbours": {"Ca1 and Ca2": "12 O (8 at 2.39 to 2.63 and 4 at 2.96 to 3.12 Å) [distorted CaO₁₂ cuboctahedron]", "Ca3 and Ca4": "8 O (6 at 2.29 to 2.51 and 2 at 2.92 to 2.99 Å) [1 more O at 3.10 to 3.11 Å]", "V1 and V2": "6 O at 1.87 to 1.97 Å [VO₆ octahedron]", "O1 and O2": "2 V at 1.92 Å (158 to 159° apart) and 4 Ca (2 at 2.39 to 2.52 and 2 at 2.96 to 3.04 Å)", "O3 and O8": "1 V at 1.87 Å and 4 Ca (3 at 2.29 to 2.51 and 1 at 2.95 to 2.99 Å)", "O4, O5, O6 and O7": "2 V at 1.91 to 1.97 Å (158 to 162° apart) and 3 Ca at 2.29 to 2.63 Å"}, "shortest_distances_of_other_pairs_Å": {"Ca–V": 3.02, "Ca–Ca": 3.5, "V–V": 3.76}, "lowest_mixture_of_other_formulas": [{"formula": "Ca5V3O12", "space_group": "Pnma", "share_of_atoms": 0.667, "formation_energy_eV_per_atom": -3.032, "structure_is_from": "the Materials Project"}, {"formula": "CaV2O4", "space_group": "P2_1/c", "share_of_atoms": 0.233, "formation_energy_eV_per_atom": -2.81, "structure_is_from": "the Materials Project"}, {"formula": "CaO", "space_group": "Fm-3m", "share_of_atoms": 0.1, "formation_energy_eV_per_atom": -3.293, "structure_is_from": "the Materials Project"}], "energy_above_that_mixture_meV_per_atom": 13}, "structure": {"cell": {"a": 5.411, "b": 18.912, "c": 5.417, "beta": 90.22}, "sites": [["Ca", "2a", 0, 0, 0], ["Ca", "2a", 0.4849, 0, 0.5], ["Ca", "4b", 0.0009, 0.1842, 0.9362], ["Ca", "4b", 0.4817, 0.1842, 0.437], ["V", "4b", 0.4898, 0.4004, 0.4639], ["V", "4b", 0.4927, 0.0995, 0.9646], ["O", "2a", 0.5592, 0, 0.9599], ["O", "2a", 0.9251, 0, 0.4533], ["O", "4b", 0.0533, 0.1968, 0.4838], ["O", "4b", 0.2111, 0.389, 0.6862], ["O", "4b", 0.2122, 0.0846, 0.7478], ["O", "4b", 0.272, 0.085, 0.2475], ["O", "4b", 0.2737, 0.3897, 0.186], ["O", "4b", 0.4317, 0.1967, 0.978]], "relaxed_in": "r²SCAN+U (U = 1 eV on V)", "before_relaxation": {"source": "a calculated one from the Materials Project", "space_group": "Cmc2_1", "cell": {"a": 19.264, "b": 5.364, "c": 5.347}, "sites": [["Ca", "4a", 0, 0.2405, 0], ["Ca", "8b", 0.186, 0.2362, 0.0491], ["V", "8b", 0.098, 0.2552, 0.5293], ["O", "4a", 0, 0.305, 0.5342], ["O", "8b", 0.0864, 0.0295, 0.2463], ["O", "8b", 0.1077, 0.4703, 0.8067], ["O", "8b", 0.1969, 0.2022, 0.518]]}}, "notes_on_the_results": {"notes": ["A learned potential took the relaxation's first steps, and DFT finished it. Its relaxation looked for no distortion of lower symmetry, except any that an order of spins or orbitals brings. A separate calculation of its harmonic phonons, in the same method, gave an imaginary mode. That may mean that the crystal would distort at 0 K, but in a metal or a magnet it can also be only an error of that calculation. These values are for the structure as given.", "The crystal's structure is within 0.1 Å of space group Cmc2_1.", "The crystal's relaxation began in space group Cmc2_1 with 24 atoms in the primitive cell, and didn't keep that symmetry.", "Through their 12 O, Ca1 and Ca2 each share faces with 6 Ca and 8 V, and corners with 12 Ca. Through their 8 O, Ca3 and Ca4 each share faces with 3 Ca and 3 V, edges with 2 Ca and 1 V, and corners with 10 Ca and 1 V. Through its 6 O, each V shares faces with 7 Ca, an edge with 1 Ca, and corners with 1 Ca and 5 V (V–O–V 158 to 162°).", "Another structure of this formula, one from the Materials Project in space group P2_1, lies 5 meV per atom below the crystal, which counts as a tie, and has nearly the same volume.", "Occupations of the d shells' natural orbitals, out of 1 for each spin, with U = 1 eV on V: V2, majority 0.95, 0.35, 0.31, 0.25, 0.22 and minority 0.31, 0.29, 0.19, 0.18, 0.15; V1, majority 0.96, 0.35, 0.30, 0.27, 0.22 and minority 0.31, 0.29, 0.19 × 2, 0.14.", "The electrons with a U may settle in several states, and this is the lowest that a search found in this cell. The orbitals with a U have less symmetry than the starting structure, and the atoms were free to follow."]}, "run_times": {"relaxation_and_ground_state": ["The learned potential PET-OMat, first guess at the structure, which DFT may not use (24 atoms): 13 s on 4 vCPUs (AMD EPYC).", "r²SCAN+U single point, 8 runs: from 22 s (24 atoms, 72 k-points, light settings) to 4.9 min (24 atoms, 192 k-points, spin-polarised) on 4 vCPUs, summing to 17 min.", "r²SCAN+U single point, 22 runs (spin-polarised, light settings): from 18 s (24 atoms, 72 k-points) to 80 s (48 atoms, 50 k-points) on 16 vCPUs (AMD EPYC), summing to 14 min.", "r²SCAN+U single point (48 atoms, 96 k-points, spin-polarised): 9 s on one H100 GPU.", "r²SCAN+U search for the lowest filling of the orbitals, 2 runs (spin-polarised, light settings): 89 s (48 atoms, 6 k-points) and 6.2 min (24 atoms, 15 k-points) on 4 vCPUs (Intel Xeon).", "r²SCAN+U relaxation, 2 runs (spin-polarised): 7 s (24 atoms, 72 k-points, 8 steps) and 10 s (48 atoms, 45 k-points, 6 steps) on one H100 GPU.", "r²SCAN+U relaxation (48 atoms, 32 k-points, spin-polarised, 8 steps): 1.8 min on 16 vCPUs (AMD EPYC).", "r²SCAN+U single point with band energies, 2 runs (48 atoms, 96 k-points, spin-polarised): 7 s (bands at 29 k-points) and 13 s (bands at 179 k-points) on one H100 GPU.", "Together these used 5.8 vCPU-hours and 46 s of an H100."]}}